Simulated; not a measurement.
{"formula": "Sr3ZnRu2O9", "space_group": "P2_1/c", "property": "band gap", "method": {"name": "HSE06, without phonons or spin–orbit coupling", "program": "dft", "known_error": "In our one test on a magnet of a 4d or 5d metal HSE06's gap was about 2 eV wider than the measured one, and in 44 magnetic insulators of 3d metals it missed by 0.7 eV on average."}, "notes": ["HSE06's band edges were sought on its k-mesh, at points where the ground state's bands lie at or near their edges, and where its own levels pointed to a narrower gap. So a place that symmetry doesn't fix is usually taken from those bands, and is only rough.", "Excitations within a partly filled d shell can absorb light far below this gap.", "Coordinates of k are in the reciprocal axes of the conventional cell.", "The remaining notes are on the crystal's structure and ground state.", "r²SCAN can choose the wrong magnetic order, or give one to a crystal that really has none."], "caution": "The crystal's structure or ground state is in some doubt; see the notes after the results.", "structure": {"cell": {"a": 13.69, "b": 5.555, "c": 9.647, "beta": 90.31}, "sites": [["Sr", "4e", 0.0817, 0.0141, 0.6658], ["Sr", "4e", 0.2494, 0.5136, 0.5005], ["Sr", "4e", 0.4201, 0.0167, 0.3327], ["Zn", "2a", 0, 0, 0], ["Zn", "2b", 0.5, 0, 0], ["Ru", "4e", 0.1653, 0.4996, 0.8334], ["Ru", "4e", 0.3347, 0.5011, 0.1669], ["O", "4e", 0.0712, 0.003, 0.1878], ["O", "4e", 0.0898, 0.7227, 0.937], ["O", "4e", 0.1026, 0.238, 0.9234], ["O", "4e", 0.2339, 0.7285, 0.2385], ["O", "4e", 0.2481, 0.2298, 0.2253], ["O", "4e", 0.2675, 0.5039, 0.982], ["O", "4e", 0.3966, 0.0037, 0.8436], ["O", "4e", 0.4136, 0.7355, 0.61], ["O", "4e", 0.4275, 0.2213, 0.5958]], "relaxed_in": "r²SCAN", "starting_structure": "a guess, made by putting other elements into another crystal's structure, and relaxing or resizing it with learned potentials"}, "values": {"band_gap_eV": 2.6, "gap_type": "indirect, but nearly direct", "valence_top_at": "zone-boundary point k = (0, 0.5, 0.5)", "conduction_bottom_at": "near k = (0, 0.36, 0)", "least_direct_gap_eV": 2.62, "least_direct_gap_at": "Γ"}, "ground_state": {"method": "r²SCAN", "program": "dft", "energy_above_hull_meV_per_atom": 0, "band_gap_eV": 1.31, "magnetic_order": "antiferromagnetic"}, "notes_on_the_results": {"notes": ["The remaining notes are on the crystal's structure and ground state.", "The ground state leaves out spin–orbit coupling, which is strong on Ru, and can change or remove the moments, and with them the order and any gap."]}, "run_times": {"this_property": ["HSE06 single point with band energies (60 atoms, 8 k-points, bands at 5 k-points, spin-polarised): 3.9 min on 32 vCPUs (AMD EPYC)."]}}